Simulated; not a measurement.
{"material": "amorphous Nd₁O₀.₉₁N₀.₃₉ on 4H-SiC", "family": "amorphous insulators on GaN and silicon carbide", "design": {"channel": "4H-SiC", "host": "Nd", "guest": null, "share": 0.4, "nitrogen": 0.3}, "what": "one periodic stack of amorphous Nd₁O₀.₉₁N₀.₃₉ and 4H-SiC(0001), with two interfaces", "formula": "Nd38C120H24N18O42Si120", "method": "Quenched from the melt with the learned potential PET-MAD, and partly relaxed in r²SCAN (our DFT code) with the channel's inner planes held. The barriers use this stack's line-up, HSE06 edges for the channel, and dielectric-dependent PBE0 edges for the vibrating glass. The channel is two mirrored halves, whose backs are capped with hydrogen and face each other across a gap.", "check_against_measurements": {"summary": "Barriers for holes were compared with 18 photoemission values from three groups, mostly of simple oxides on GaN. A change of insulator within one group's values was 0.63 eV off, against 1.03 eV for predicting no change, but among the metal oxides alone it was hardly better than predicting no change. Barriers for electrons failed the same check (1.6 eV off, no better than no change), and oxynitrides, the interface's own dipole and the other properties are unchecked.", "properties": {"barrier for holes": {"bar": "missed, with an error in a change of 0.63 eV, where 0.5 was allowed and predicting no change gives 1.03", "least_change_taken_as_resolved": "0.65 eV"}}, "failed": {"barrier for electrons": "an error in a change of 1.63 eV, against a bar of 0.50 and 1.60 for predicting no change"}}, "known_limit": "Against 12 measured cases on GaN and SiC, ten of this method's conduction edges were within about 0.8 eV, as often high as low. MgO's was about 3 eV too low, and that of an oxide of Al and Ti 1.5 eV too high. So a change in the barrier for electrons between insulators was no better than predicting none. Where our DFT code holds a lanthanide's 4f shell in the core, it uses pslibrary's PAW files with an added f projector. That projector was set by agreement with VASP, so a repeat in VASP isn't wholly independent.", "caveats": ["The learned potential treated Nd as La. DFT has Nd with its 4f shell in the core, so the edges leave out any 4f levels.", "By our own rule, a cell is partly crystallised if its cations' strongest Bragg peak is over half a perfect crystal's. Glassy ones have 0.15 to 0.4 of it, and some lie between.", "The hybrid's gaps of these glasses can miss those of real films by about 2 eV either way. Silica's is 9.9 eV against a measured 8.9 (Afanas'ev and Stesmans, 2000), and MgO's barriers on GaN are 2.3 eV for holes and 0.1 for electrons, against a measured 1.2 and 2.8 (Supardan and colleagues, 2019)."], "quench_ps": 13.8, "partly_crystallised": false, "strongest_bragg_peak_of_the_cations": 0.497, "barriers_ev": {"electrons": -0.288, "holes": -0.033}, "r2scan_gap_at_one_k_point_ev": 0.615, "largest_force_left_ev_angstrom": 0.096, "structure_from_learned_potential": {"lattice_angstrom": [[9.228, 5.328, 0.0], [-9.228, 5.328, 0.0], [0.0, 0.0, 48.934]], "sites_fractional": [["Si", 0.9979, 0.5, 0.5598], ["Si", 0.1612, 0.8304, 0.565], ["Si", 0.0029, 0.0052, 0.5617], ["Si", 0.1749, 0.3405, 0.5615], ["Si", 0.3422, 0.6707, 0.5631], ["Si", 0.3374, 0.1759, 0.5616], ["Si", 0.5329, 0.5098, 0.5586], ["Si", 0.672, 0.8363, 0.559], ["Si", 0.5006, 0.0058, 0.5619], ["Si", 0.669, 0.3365, 0.555], ["Si", 0.809, 0.6477, 0.5588], ["Si", 0.8368, 0.1682, 0.5615], ["C", 0.1704, 0.6674, 0.5496], ["C", 0.3295, 0.0016, 0.5493], ["C", 0.1694, 0.1708, 0.5481], ["C", 0.3477, 0.5048, 0.5497], ["C", 0.5028, 0.8381, 0.5485], ["C", 0.5025, 0.3333, 0.5456], ["C", 0.6698, 0.6766, 0.543], ["C", 0.8375, 0.0048, 0.5475], ["C", 0.6707, 0.1685, 0.5473], ["C", 0.8354, 0.5001, 0.5449], ["C", 0.9915, 0.8269, 0.5506], ["C", 0.004, 0.3354, 0.5481], ["Si", 0.1682, 0.6677, 0.5098], ["Si", 0.3317, 0.9995, 0.51], ["Si", 0.1669, 0.1671, 0.5092], ["Si", 0.3365, 0.5013, 0.5096], ["Si", 0.4995, 0.8337, 0.5093], ["Si", 0.4994, 0.3327, 0.5075], ["Si", 0.6669, 0.6685, 0.5064], ["Si", 0.8344, 0.0011, 0.5088], ["Si", 0.6673, 0.1665, 0.5083], ["Si", 0.8343, 0.5005, 0.5071], ["Si", 0.9982, 0.832, 0.51], ["Si", 0.0008, 0.3333, 0.5091], ["C", 0.1667, 0.5, 0.4958], ["C", 0.3333, 0.8333, 0.4958], ["C", 0.1667, 1.0, 0.4958], ["C", 0.3333, 0.3333, 0.4958], ["C", 0.5, 0.6667, 0.4958], ["C", 0.5, 0.1667, 0.4958], ["C", 0.6667, 0.5, 0.4958], ["C", 0.8333, 0.8333, 0.4958], ["C", 0.6667, 1.0, 0.4958], ["C", 0.8333, 0.3333, 0.4958], ["C", 0.0, 0.6667, 0.4958], ["C", 0.0, 0.1667, 0.4958], ["Si", 0.1667, 0.5, 0.4571], ["Si", 0.3333, 0.8333, 0.4571], ["Si", 0.1667, 1.0, 0.4571], ["Si", 0.3333, 0.3333, 0.4571], ["Si", 0.5, 0.6667, 0.4571], ["Si", 0.5, 0.1667, 0.4571], ["Si", 0.6667, 0.5, 0.4571], ["Si", 0.8333, 0.8333, 0.4571], ["Si", 0.6667, 1.0, 0.4571], ["Si", 0.8333, 0.3333, 0.4571], ["Si", 0.0, 0.6667, 0.4571], ["Si", 0.0, 0.1667, 0.4571], ["C", 0.1667, 0.6667, 0.4442], ["C", 0.3333, 0.0, 0.4442], ["C", 0.1667, 0.1667, 0.4442], ["C", 0.3333, 0.5, 0.4442], ["C", 0.5, 0.8333, 0.4442], ["C", 0.5, 0.3333, 0.4442], ["C", 0.6667, 0.6667, 0.4442], ["C", 0.8333, 0.0, 0.4442], ["C", 0.6667, 0.1667, 0.4442], ["C", 0.8333, 0.5, 0.4442], ["C", 0.0, 0.8333, 0.4442], ["C", 0.0, 0.3333, 0.4442], ["Si", 0.1667, 0.6667, 0.4057], ["Si", 0.3333, 0.0, 0.4057], ["Si", 0.1667, 0.1667, 0.4057], ["Si", 0.3333, 0.5, 0.4057], ["Si", 0.5, 0.8333, 0.4057], ["Si", 0.5, 0.3333, 0.4057], ["Si", 0.6667, 0.6667, 0.4057], ["Si", 0.8333, 0.0, 0.4057], ["Si", 0.6667, 0.1667, 0.4057], ["Si", 0.8333, 0.5, 0.4057], ["Si", 0.0, 0.8333, 0.4057], ["Si", 0.0, 0.3333, 0.4057], ["C", 1.0, 0.5, 0.3929], ["C", 0.1667, 0.8333, 0.3929], ["C", 0.0, 0.0, 0.3929], ["C", 0.1667, 0.3333, 0.3929], ["C", 0.3333, 0.6667, 0.3929], ["C", 0.3333, 0.1667, 0.3929], ["C", 0.5, 0.5, 0.3929], ["C", 0.6667, 0.8333, 0.3929], ["C", 0.5, 1.0, 0.3929], ["C", 0.6667, 0.3333, 0.3929], ["C", 0.8333, 0.6667, 0.3929], ["C", 0.8333, 0.1667, 0.3929], ["Si", 1.0, 0.5, 0.3542], ["Si", 0.1667, 0.8333, 0.3542], ["Si", 0.0, 0.0, 0.3542], ["Si", 0.1667, 0.3333, 0.3542], ["Si", 0.3333, 0.6667, 0.3542], ["Si", 0.3333, 0.1667, 0.3542], ["Si", 0.5, 0.5, 0.3542], ["Si", 0.6667, 0.8333, 0.3542], ["Si", 0.5, 1.0, 0.3542], ["Si", 0.6667, 0.3333, 0.3542], ["Si", 0.8333, 0.6667, 0.3542], ["Si", 0.8333, 0.1667, 0.3542], ["C", 0.1667, 0.6667, 0.3413], ["C", 0.3333, 0.0, 0.3413], ["C", 0.1667, 0.1667, 0.3413], ["C", 0.3333, 0.5, 0.3413], ["C", 0.5, 0.8333, 0.3413], ["C", 0.5, 0.3333, 0.3413], ["C", 0.6667, 0.6667, 0.3413], ["C", 0.8333, 0.0, 0.3413], ["C", 0.6667, 0.1667, 0.3413], ["C", 0.8333, 0.5, 0.3413], ["C", 0.0, 0.8333, 0.3413], ["C", 0.0, 0.3333, 0.3413], ["H", 0.1667, 0.6667, 0.3195], ["H", 0.3333, 0.0, 0.3195], ["H", 0.1667, 0.1667, 0.3195], ["H", 0.3333, 0.5, 0.3195], ["H", 0.5, 0.8333, 0.3195], ["H", 0.5, 0.3333, 0.3195], ["H", 0.6667, 0.6667, 0.3195], ["H", 0.8333, 0.0, 0.3195], ["H", 0.6667, 0.1667, 0.3195], ["H", 0.8333, 0.5, 0.3195], ["H", 0.0, 0.8333, 0.3195], ["H", 0.0, 0.3333, 0.3195], ["Si", 0.0052, 0.5043, 0.9988], ["Si", 0.1644, 0.8356, 0.9983], ["Si", 0.9971, 0.9983, 0.9994], ["Si", 0.1674, 0.3359, 0.0006], ["Si", 0.3412, 0.669, 0.9989], ["Si", 0.3272, 0.169, 0.9986], ["Si", 0.5001, 0.4988, 0.0105], ["Si", 0.6659, 0.8354, 0.0027], ["Si", 0.4973, 0.9984, 0.9972], ["Si", 0.6639, 0.3337, 0.9955], ["Si", 0.8323, 0.6641, 0.0001], ["Si", 0.8349, 0.17, 0.9981], ["C", 0.1726, 0.6708, 0.0116], ["C", 0.3317, 0.003, 0.0115], ["C", 0.1628, 0.1666, 0.013], ["C", 0.3335, 0.5016, 0.0142], ["C", 0.4995, 0.8349, 0.0133], ["C", 0.4986, 0.3307, 0.013], ["C", 0.6673, 0.6685, 0.0139], ["C", 0.834, 0.003, 0.0128], ["C", 0.6658, 0.1674, 0.0108], ["C", 0.8332, 0.4981, 0.0119], ["C", 0.998, 0.8328, 0.0128], ["C", 0.0005, 0.3353, 0.0125], ["Si", 0.1679, 0.668, 0.0506], ["Si", 0.3329, 0.0004, 0.0504], ["Si", 0.1655, 0.1659, 0.0513], ["Si", 0.3323, 0.5004, 0.0527], ["Si", 0.4998, 0.8344, 0.0515], ["Si", 0.5001, 0.3312, 0.052], ["Si", 0.6677, 0.6679, 0.0528], ["Si", 0.8332, 0.001, 0.0514], ["Si", 0.6668, 0.1672, 0.05], ["Si", 0.8336, 0.4988, 0.0506], ["Si", 0.0004, 0.8333, 0.0512], ["Si", 0.9991, 0.3332, 0.051], ["C", 0.1667, 0.5, 0.0642], ["C", 0.3333, 0.8333, 0.0642], ["C", 0.1667, 1.0, 0.0642], ["C", 0.3333, 0.3333, 0.0642], ["C", 0.5, 0.6667, 0.0642], ["C", 0.5, 0.1667, 0.0642], ["C", 0.6667, 0.5, 0.0642], ["C", 0.8333, 0.8333, 0.0642], ["C", 0.6667, 1.0, 0.0642], ["C", 0.8333, 0.3333, 0.0642], ["C", 0.0, 0.6667, 0.0642], ["C", 0.0, 0.1667, 0.0642], ["Si", 0.1667, 0.5, 0.1029], ["Si", 0.3333, 0.8333, 0.1029], ["Si", 0.1667, 1.0, 0.1029], ["Si", 0.3333, 0.3333, 0.1029], ["Si", 0.5, 0.6667, 0.1029], ["Si", 0.5, 0.1667, 0.1029], ["Si", 0.6667, 0.5, 0.1029], ["Si", 0.8333, 0.8333, 0.1029], ["Si", 0.6667, 1.0, 0.1029], ["Si", 0.8333, 0.3333, 0.1029], ["Si", 0.0, 0.6667, 0.1029], ["Si", 0.0, 0.1667, 0.1029], ["C", 0.1667, 0.6667, 0.1158], ["C", 0.3333, 0.0, 0.1158], ["C", 0.1667, 0.1667, 0.1158], ["C", 0.3333, 0.5, 0.1158], ["C", 0.5, 0.8333, 0.1158], ["C", 0.5, 0.3333, 0.1158], ["C", 0.6667, 0.6667, 0.1158], ["C", 0.8333, 0.0, 0.1158], ["C", 0.6667, 0.1667, 0.1158], ["C", 0.8333, 0.5, 0.1158], ["C", 0.0, 0.8333, 0.1158], ["C", 0.0, 0.3333, 0.1158], ["Si", 0.1667, 0.6667, 0.1544], ["Si", 0.3333, 0.0, 0.1544], ["Si", 0.1667, 0.1667, 0.1544], ["Si", 0.3333, 0.5, 0.1544], ["Si", 0.5, 0.8333, 0.1544], ["Si", 0.5, 0.3333, 0.1544], ["Si", 0.6667, 0.6667, 0.1544], ["Si", 0.8333, 0.0, 0.1544], ["Si", 0.6667, 0.1667, 0.1544], ["Si", 0.8333, 0.5, 0.1544], ["Si", 0.0, 0.8333, 0.1544], ["Si", 0.0, 0.3333, 0.1544], ["C", 1.0, 0.5, 0.1671], ["C", 0.1667, 0.8333, 0.1671], ["C", 0.0, 0.0, 0.1671], ["C", 0.1667, 0.3333, 0.1671], ["C", 0.3333, 0.6667, 0.1671], ["C", 0.3333, 0.1667, 0.1671], ["C", 0.5, 0.5, 0.1671], ["C", 0.6667, 0.8333, 0.1671], ["C", 0.5, 1.0, 0.1671], ["C", 0.6667, 0.3333, 0.1671], ["C", 0.8333, 0.6667, 0.1671], ["C", 0.8333, 0.1667, 0.1671], ["Si", 1.0, 0.5, 0.2058], ["Si", 0.1667, 0.8333, 0.2058], ["Si", 0.0, 0.0, 0.2058], ["Si", 0.1667, 0.3333, 0.2058], ["Si", 0.3333, 0.6667, 0.2058], ["Si", 0.3333, 0.1667, 0.2058], ["Si", 0.5, 0.5, 0.2058], ["Si", 0.6667, 0.8333, 0.2058], ["Si", 0.5, 1.0, 0.2058], ["Si", 0.6667, 0.3333, 0.2058], ["Si", 0.8333, 0.6667, 0.2058], ["Si", 0.8333, 0.1667, 0.2058], ["C", 0.1667, 0.6667, 0.2187], ["C", 0.3333, 0.0, 0.2187], ["C", 0.1667, 0.1667, 0.2187], ["C", 0.3333, 0.5, 0.2187], ["C", 0.5, 0.8333, 0.2187], ["C", 0.5, 0.3333, 0.2187], ["C", 0.6667, 0.6667, 0.2187], ["C", 0.8333, 0.0, 0.2187], ["C", 0.6667, 0.1667, 0.2187], ["C", 0.8333, 0.5, 0.2187], ["C", 0.0, 0.8333, 0.2187], ["C", 0.0, 0.3333, 0.2187], ["H", 0.1667, 0.6667, 0.2406], ["H", 0.3333, 0.0, 0.2406], ["H", 0.1667, 0.1667, 0.2406], ["H", 0.3333, 0.5, 0.2406], ["H", 0.5, 0.8333, 0.2406], ["H", 0.5, 0.3333, 0.2406], ["H", 0.6667, 0.6667, 0.2406], ["H", 0.8333, 0.0, 0.2406], ["H", 0.6667, 0.1667, 0.2406], ["H", 0.8333, 0.5, 0.2406], ["H", 0.0, 0.8333, 0.2406], ["H", 0.0, 0.3333, 0.2406], ["O", 0.8423, 0.9733, 0.6452], ["O", 0.3266, 0.3776, 0.9133], ["O", 0.9568, 0.69, 0.6514], ["Nd", 0.6772, 0.9113, 0.7541], ["N", 0.3679, 0.0834, 0.7027], ["O", 0.6438, 0.9428, 0.708], ["O", 0.7078, 0.3554, 0.8075], ["Nd", 0.8824, 0.794, 0.6178], ["O", 0.185, 0.3577, 0.5949], ["Nd", 0.4748, 0.1159, 0.8012], ["N", 0.6419, 0.0823, 0.9046], ["N", 0.9283, 0.8253, 0.7051], ["Nd", 0.4248, 0.7048, 0.6822], ["Nd", 0.7959, 0.3733, 0.7664], ["O", 0.0333, 0.5731, 0.7699], ["N", 0.7339, 0.5153, 0.738], ["N", 0.9806, 0.621, 0.9118], ["O", 0.1487, 0.8336, 0.9652], ["N", 0.8913, 0.9293, 0.7709], ["Nd", 0.8497, 0.3778, 0.9336], ["O", 0.5016, 0.572, 0.7089], ["N", 0.2408, 0.7279, 0.7119], ["O", 0.8318, 0.1664, 0.5953], ["Nd", 0.3432, 0.027, 0.6223], ["Nd", 0.9345, 0.7988, 0.9332], ["Nd", 0.8476, 0.1113, 0.8751], ["O", 0.8095, 0.6592, 0.9678], ["O", 0.2917, 0.4636, 0.6559], ["O", 0.1924, 0.3593, 0.9681], ["O", 0.8467, 0.17, 0.9646], ["N", 0.2647, 0.9478, 0.9008], ["Nd", 0.1296, 0.6188, 0.6266], ["Nd", 0.6055, 0.1914, 0.6901], ["N", 0.6696, 0.8786, 0.8467], ["O", 0.4222, 0.7173, 0.7665], ["Nd", 0.6691, 0.9451, 0.9403], ["Nd", 0.4638, 0.5009, 0.9483], ["Nd", 0.9689, 0.6337, 0.8653], ["Nd", 0.3845, 0.9429, 0.7387], ["Nd", 0.8971, 0.0106, 0.6903], ["N", 0.2342, 0.331, 0.737], ["Nd", 0.4441, 0.9394, 0.873], ["O", 0.121, 0.1212, 0.6695], ["O", 0.3937, 0.888, 0.8222], ["Nd", 0.831, 0.8297, 0.8191], ["O", 0.322, 0.8151, 0.6515], ["N", 0.5168, 0.0306, 0.596], ["N", 0.6441, 0.333, 0.9614], ["Nd", 0.7168, 0.6004, 0.6875], ["O", 0.7444, 0.6219, 0.855], ["N", 0.4881, 0.9766, 0.963], ["O", 0.3206, 0.1904, 0.9659], ["O", 0.4313, 0.1647, 0.847], ["Nd", 0.5503, 0.4217, 0.8295], ["O", 0.003, 0.3162, 0.9059], ["Nd", 0.1549, 0.7584, 0.8061], ["O", 0.3836, 0.7117, 0.8961], ["Nd", 0.3225, 0.3018, 0.6921], ["Nd", 0.4352, 0.509, 0.6187], ["O", 0.8929, 0.9854, 0.9078], ["O", 0.9626, 0.4885, 0.5924], ["O", 0.5912, 0.6895, 0.6495], ["O", 0.6848, 0.819, 0.5919], ["O", 0.629, 0.1017, 0.7631], ["Nd", 0.7476, 0.3132, 0.6182], ["Nd", 0.4511, 0.7061, 0.817], ["O", 0.1515, 0.5968, 0.8436], ["Nd", 0.1979, 0.0635, 0.8641], ["N", 0.674, 0.5436, 0.5869], ["Nd", 0.1543, 0.8581, 0.6828], ["Nd", 0.094, 0.1974, 0.9341], ["Nd", 0.0337, 0.2092, 0.6289], ["Nd", 0.6104, 0.9204, 0.6251], ["O", 0.6027, 0.1168, 0.6484], ["N", 0.1469, 0.8234, 0.6], ["N", 0.4039, 0.2935, 0.7883], ["Nd", 0.5096, 0.4934, 0.7567], ["O", 0.6141, 0.6381, 0.7986], ["O", 0.0213, 0.5123, 0.9659], ["O", 0.5725, 0.368, 0.6704], ["O", 0.4257, 0.5343, 0.8499], ["O", 0.9882, 0.9956, 0.9663], ["Nd", 0.6054, 0.6991, 0.8813], ["Nd", 0.1728, 0.1446, 0.7692], ["O", 0.3674, 0.6581, 0.9662], ["O", 0.9349, 0.3531, 0.6437], ["Nd", 0.2102, 0.4565, 0.8749], ["O", 0.646, 0.704, 0.9279], ["N", 0.0516, 0.8501, 0.8377], ["Nd", 0.9517, 0.7593, 0.7485], ["O", 0.0078, 0.018, 0.5951], ["O", 0.3574, 0.2141, 0.5944], ["Nd", 0.207, 0.5492, 0.7435], ["O", 0.3548, 0.668, 0.5971], ["Nd", 0.4497, 0.1256, 0.9347], ["N", 0.2309, 0.9491, 0.7717], ["O", 0.0919, 0.2096, 0.8595], ["Nd", 0.2215, 0.7189, 0.9329]]}, "structure_after_r2scan": {"lattice_angstrom": [[9.228, 5.328, 0.0], [-9.228, 5.328, 0.0], [0.0, 0.0, 48.934]], "sites_fractional": [["Si", 0.9942, 0.4948, 0.5595], ["Si", 0.1605, 0.8274, 0.5646], ["Si", 0.0024, 0.004, 0.5619], ["Si", 0.1703, 0.3341, 0.5612], ["Si", 0.3383, 0.6683, 0.5624], ["Si", 0.3356, 0.169, 0.5618], ["Si", 0.5234, 0.4997, 0.5566], ["Si", 0.6703, 0.8295, 0.5596], ["Si", 0.5021, 0.0031, 0.5626], ["Si", 0.6674, 0.3535, 0.557], ["Si", 0.8131, 0.6449, 0.5572], ["Si", 0.8352, 0.165, 0.5617], ["C", 0.1674, 0.6639, 0.5494], ["C", 0.3302, 0.9975, 0.5494], ["C", 0.1687, 0.1672, 0.5481], ["C", 0.3431, 0.5013, 0.5496], ["C", 0.503, 0.8349, 0.5486], ["C", 0.4944, 0.3259, 0.5444], ["C", 0.668, 0.6707, 0.5435], ["C", 0.8344, 0.0002, 0.5479], ["C", 0.67, 0.1749, 0.5496], ["C", 0.8385, 0.5, 0.5436], ["C", 0.9924, 0.8272, 0.5504], ["C", 0.0021, 0.3315, 0.5479], ["Si", 0.1674, 0.6669, 0.5098], ["Si", 0.3321, 0.999, 0.5101], ["Si", 0.1668, 0.1664, 0.5093], ["Si", 0.336, 0.5004, 0.5093], ["Si", 0.5, 0.8336, 0.5095], ["Si", 0.498, 0.3309, 0.5071], ["Si", 0.6668, 0.668, 0.5066], ["Si", 0.8337, 0.0004, 0.5092], ["Si", 0.6673, 0.169, 0.5095], ["Si", 0.8347, 0.5, 0.5067], ["Si", 0.9979, 0.8315, 0.5098], ["Si", 0.0002, 0.3324, 0.5091], ["C", 0.1667, 0.5, 0.4958], ["C", 0.3333, 0.8333, 0.4958], ["C", 0.1667, 1.0, 0.4958], ["C", 0.3333, 0.3333, 0.4958], ["C", 0.5, 0.6667, 0.4958], ["C", 0.5, 0.1667, 0.4958], ["C", 0.6667, 0.5, 0.4958], ["C", 0.8333, 0.8333, 0.4958], ["C", 0.6667, 1.0, 0.4958], ["C", 0.8333, 0.3333, 0.4958], ["C", 0.0, 0.6667, 0.4958], ["C", 0.0, 0.1667, 0.4958], ["Si", 0.1667, 0.5, 0.4571], ["Si", 0.3333, 0.8333, 0.4571], ["Si", 0.1667, 1.0, 0.4571], ["Si", 0.3333, 0.3333, 0.4571], ["Si", 0.5, 0.6667, 0.4571], ["Si", 0.5, 0.1667, 0.4571], ["Si", 0.6667, 0.5, 0.4571], ["Si", 0.8333, 0.8333, 0.4571], ["Si", 0.6667, 1.0, 0.4571], ["Si", 0.8333, 0.3333, 0.4571], ["Si", 0.0, 0.6667, 0.4571], ["Si", 0.0, 0.1667, 0.4571], ["C", 0.1667, 0.6667, 0.4442], ["C", 0.3333, 0.0, 0.4442], ["C", 0.1667, 0.1667, 0.4442], ["C", 0.3333, 0.5, 0.4442], ["C", 0.5, 0.8333, 0.4442], ["C", 0.5, 0.3333, 0.4442], ["C", 0.6667, 0.6667, 0.4442], ["C", 0.8333, 0.0, 0.4442], ["C", 0.6667, 0.1667, 0.4442], ["C", 0.8333, 0.5, 0.4442], ["C", 0.0, 0.8333, 0.4442], ["C", 0.0, 0.3333, 0.4442], ["Si", 0.1667, 0.6667, 0.4057], ["Si", 0.3333, 0.0, 0.4057], ["Si", 0.1667, 0.1667, 0.4057], ["Si", 0.3333, 0.5, 0.4057], ["Si", 0.5, 0.8333, 0.4057], ["Si", 0.5, 0.3333, 0.4057], ["Si", 0.6667, 0.6667, 0.4057], ["Si", 0.8333, 0.0, 0.4057], ["Si", 0.6667, 0.1667, 0.4057], ["Si", 0.8333, 0.5, 0.4057], ["Si", 0.0, 0.8333, 0.4057], ["Si", 0.0, 0.3333, 0.4057], ["C", 1.0, 0.5, 0.3929], ["C", 0.1667, 0.8333, 0.3929], ["C", 0.0, 0.0, 0.3929], ["C", 0.1667, 0.3333, 0.3929], ["C", 0.3333, 0.6667, 0.3929], ["C", 0.3333, 0.1667, 0.3929], ["C", 0.5, 0.5, 0.3929], ["C", 0.6667, 0.8333, 0.3929], ["C", 0.5, 1.0, 0.3929], ["C", 0.6667, 0.3333, 0.3929], ["C", 0.8333, 0.6667, 0.3929], ["C", 0.8333, 0.1667, 0.3929], ["Si", 1.0, 0.5, 0.3542], ["Si", 0.1667, 0.8333, 0.3542], ["Si", 0.0, 0.0, 0.3542], ["Si", 0.1667, 0.3333, 0.3542], ["Si", 0.3333, 0.6667, 0.3542], ["Si", 0.3333, 0.1667, 0.3542], ["Si", 0.5, 0.5, 0.3542], ["Si", 0.6667, 0.8333, 0.3542], ["Si", 0.5, 1.0, 0.3542], ["Si", 0.6667, 0.3333, 0.3542], ["Si", 0.8333, 0.6667, 0.3542], ["Si", 0.8333, 0.1667, 0.3542], ["C", 0.1667, 0.6667, 0.3413], ["C", 0.3333, 0.0, 0.3413], ["C", 0.1667, 0.1667, 0.3413], ["C", 0.3333, 0.5, 0.3413], ["C", 0.5, 0.8333, 0.3413], ["C", 0.5, 0.3333, 0.3413], ["C", 0.6667, 0.6667, 0.3413], ["C", 0.8333, 0.0, 0.3413], ["C", 0.6667, 0.1667, 0.3413], ["C", 0.8333, 0.5, 0.3413], ["C", 0.0, 0.8333, 0.3413], ["C", 0.0, 0.3333, 0.3413], ["H", 0.1667, 0.6667, 0.3195], ["H", 0.3333, 0.0, 0.3195], ["H", 0.1667, 0.1667, 0.3195], ["H", 0.3333, 0.5, 0.3195], ["H", 0.5, 0.8333, 0.3195], ["H", 0.5, 0.3333, 0.3195], ["H", 0.6667, 0.6667, 0.3195], ["H", 0.8333, 0.0, 0.3195], ["H", 0.6667, 0.1667, 0.3195], ["H", 0.8333, 0.5, 0.3195], ["H", 0.0, 0.8333, 0.3195], ["H", 0.0, 0.3333, 0.3195], ["Si", 0.0039, 0.5033, 0.9987], ["Si", 0.162, 0.8336, 0.9977], ["Si", 0.9986, 0.9974, 0.9988], ["Si", 0.1645, 0.333, 0.0001], ["Si", 0.336, 0.6668, 0.9982], ["Si", 0.3272, 0.1689, 0.998], ["Si", 0.4987, 0.4976, 0.0102], ["Si", 0.6648, 0.8348, 0.0078], ["Si", 0.4962, 0.9992, 0.9969], ["Si", 0.6657, 0.333, 0.9952], ["Si", 0.8313, 0.6636, 0.0001], ["Si", 0.8336, 0.1702, 0.9978], ["C", 0.1708, 0.67, 0.0116], ["C", 0.3305, 0.0021, 0.011], ["C", 0.1625, 0.1655, 0.0126], ["C", 0.3321, 0.5004, 0.0136], ["C", 0.4974, 0.8332, 0.0128], ["C", 0.4994, 0.3313, 0.0123], ["C", 0.6659, 0.6674, 0.0145], ["C", 0.8335, 0.0017, 0.0122], ["C", 0.6653, 0.1663, 0.0109], ["C", 0.8328, 0.4983, 0.0117], ["C", 0.9969, 0.832, 0.0126], ["C", 0.9991, 0.334, 0.0124], ["Si", 0.1675, 0.6678, 0.0504], ["Si", 0.3324, 0.0006, 0.05], ["Si", 0.1655, 0.1652, 0.0509], ["Si", 0.3317, 0.4998, 0.0525], ["Si", 0.4988, 0.834, 0.0519], ["Si", 0.4999, 0.3312, 0.0518], ["Si", 0.6675, 0.6671, 0.0536], ["Si", 0.8338, 0.0014, 0.0518], ["Si", 0.667, 0.1677, 0.0498], ["Si", 0.834, 0.4989, 0.0503], ["Si", 0.0008, 0.8331, 0.0509], ["Si", 0.9987, 0.333, 0.0508], ["C", 0.1667, 0.5, 0.0642], ["C", 0.3333, 0.8333, 0.0642], ["C", 0.1667, 1.0, 0.0642], ["C", 0.3333, 0.3333, 0.0642], ["C", 0.5, 0.6667, 0.0642], ["C", 0.5, 0.1667, 0.0642], ["C", 0.6667, 0.5, 0.0642], ["C", 0.8333, 0.8333, 0.0642], ["C", 0.6667, 1.0, 0.0642], ["C", 0.8333, 0.3333, 0.0642], ["C", 0.0, 0.6667, 0.0642], ["C", 0.0, 0.1667, 0.0642], ["Si", 0.1667, 0.5, 0.1029], ["Si", 0.3333, 0.8333, 0.1029], ["Si", 0.1667, 1.0, 0.1029], ["Si", 0.3333, 0.3333, 0.1029], ["Si", 0.5, 0.6667, 0.1029], ["Si", 0.5, 0.1667, 0.1029], ["Si", 0.6667, 0.5, 0.1029], ["Si", 0.8333, 0.8333, 0.1029], ["Si", 0.6667, 1.0, 0.1029], ["Si", 0.8333, 0.3333, 0.1029], ["Si", 0.0, 0.6667, 0.1029], ["Si", 0.0, 0.1667, 0.1029], ["C", 0.1667, 0.6667, 0.1158], ["C", 0.3333, 0.0, 0.1158], ["C", 0.1667, 0.1667, 0.1158], ["C", 0.3333, 0.5, 0.1158], ["C", 0.5, 0.8333, 0.1158], ["C", 0.5, 0.3333, 0.1158], ["C", 0.6667, 0.6667, 0.1158], ["C", 0.8333, 0.0, 0.1158], ["C", 0.6667, 0.1667, 0.1158], ["C", 0.8333, 0.5, 0.1158], ["C", 0.0, 0.8333, 0.1158], ["C", 0.0, 0.3333, 0.1158], ["Si", 0.1667, 0.6667, 0.1544], ["Si", 0.3333, 0.0, 0.1544], ["Si", 0.1667, 0.1667, 0.1544], ["Si", 0.3333, 0.5, 0.1544], ["Si", 0.5, 0.8333, 0.1544], ["Si", 0.5, 0.3333, 0.1544], ["Si", 0.6667, 0.6667, 0.1544], ["Si", 0.8333, 0.0, 0.1544], ["Si", 0.6667, 0.1667, 0.1544], ["Si", 0.8333, 0.5, 0.1544], ["Si", 0.0, 0.8333, 0.1544], ["Si", 0.0, 0.3333, 0.1544], ["C", 1.0, 0.5, 0.1671], ["C", 0.1667, 0.8333, 0.1671], ["C", 0.0, 0.0, 0.1671], ["C", 0.1667, 0.3333, 0.1671], ["C", 0.3333, 0.6667, 0.1671], ["C", 0.3333, 0.1667, 0.1671], ["C", 0.5, 0.5, 0.1671], ["C", 0.6667, 0.8333, 0.1671], ["C", 0.5, 1.0, 0.1671], ["C", 0.6667, 0.3333, 0.1671], ["C", 0.8333, 0.6667, 0.1671], ["C", 0.8333, 0.1667, 0.1671], ["Si", 1.0, 0.5, 0.2058], ["Si", 0.1667, 0.8333, 0.2058], ["Si", 0.0, 0.0, 0.2058], ["Si", 0.1667, 0.3333, 0.2058], ["Si", 0.3333, 0.6667, 0.2058], ["Si", 0.3333, 0.1667, 0.2058], ["Si", 0.5, 0.5, 0.2058], ["Si", 0.6667, 0.8333, 0.2058], ["Si", 0.5, 1.0, 0.2058], ["Si", 0.6667, 0.3333, 0.2058], ["Si", 0.8333, 0.6667, 0.2058], ["Si", 0.8333, 0.1667, 0.2058], ["C", 0.1667, 0.6667, 0.2187], ["C", 0.3333, 0.0, 0.2187], ["C", 0.1667, 0.1667, 0.2187], ["C", 0.3333, 0.5, 0.2187], ["C", 0.5, 0.8333, 0.2187], ["C", 0.5, 0.3333, 0.2187], ["C", 0.6667, 0.6667, 0.2187], ["C", 0.8333, 0.0, 0.2187], ["C", 0.6667, 0.1667, 0.2187], ["C", 0.8333, 0.5, 0.2187], ["C", 0.0, 0.8333, 0.2187], ["C", 0.0, 0.3333, 0.2187], ["H", 0.1667, 0.6667, 0.2406], ["H", 0.3333, 0.0, 0.2406], ["H", 0.1667, 0.1667, 0.2406], ["H", 0.3333, 0.5, 0.2406], ["H", 0.5, 0.8333, 0.2406], ["H", 0.5, 0.3333, 0.2406], ["H", 0.6667, 0.6667, 0.2406], ["H", 0.8333, 0.0, 0.2406], ["H", 0.6667, 0.1667, 0.2406], ["H", 0.8333, 0.5, 0.2406], ["H", 0.0, 0.8333, 0.2406], ["H", 0.0, 0.3333, 0.2406], ["O", 0.8446, 0.9531, 0.6449], ["O", 0.3135, 0.3823, 0.9124], ["O", 0.9755, 0.6897, 0.6493], ["Nd", 0.6676, 0.9076, 0.7548], ["N", 0.3475, 0.0424, 0.7049], ["O", 0.7039, 0.9984, 0.7117], ["O", 0.6672, 0.3193, 0.8112], ["Nd", 0.9019, 0.7974, 0.6172], ["O", 0.1787, 0.3463, 0.5946], ["Nd", 0.444, 0.0907, 0.8032], ["N", 0.6372, 0.0641, 0.9049], ["N", 0.9201, 0.7988, 0.7083], ["Nd", 0.3671, 0.6351, 0.68], ["Nd", 0.7682, 0.3526, 0.7711], ["O", 0.0102, 0.5392, 0.7739], ["N", 0.7108, 0.4993, 0.7443], ["N", 0.9695, 0.6154, 0.9122], ["O", 0.1397, 0.828, 0.9648], ["N", 0.8624, 0.9048, 0.7749], ["Nd", 0.8561, 0.3789, 0.9343], ["O", 0.4818, 0.5477, 0.7106], ["N", 0.2227, 0.6903, 0.7148], ["O", 0.8354, 0.1577, 0.5955], ["Nd", 0.3428, 0.0039, 0.6224], ["Nd", 0.9278, 0.7927, 0.9343], ["Nd", 0.8387, 0.0816, 0.8765], ["O", 0.7948, 0.6591, 0.9684], ["O", 0.2487, 0.4533, 0.6491], ["O", 0.1871, 0.3533, 0.9676], ["O", 0.8452, 0.1658, 0.9644], ["N", 0.2683, 0.9467, 0.9035], ["Nd", 0.1145, 0.602, 0.6262], ["Nd", 0.5897, 0.1447, 0.6919], ["N", 0.6561, 0.8558, 0.8486], ["O", 0.4142, 0.6925, 0.7684], ["Nd", 0.6655, 0.9454, 0.9406], ["Nd", 0.4381, 0.494, 0.9483], ["Nd", 0.9212, 0.5926, 0.8664], ["Nd", 0.3534, 0.909, 0.7423], ["Nd", 0.9001, 0.9888, 0.6904], ["N", 0.2207, 0.3084, 0.74], ["Nd", 0.4347, 0.9328, 0.8736], ["O", 0.1219, 0.1395, 0.6711], ["O", 0.3655, 0.8585, 0.8248], ["Nd", 0.8032, 0.7927, 0.8214], ["O", 0.3045, 0.7896, 0.6531], ["N", 0.5187, 0.0153, 0.5969], ["N", 0.6486, 0.3267, 0.961], ["Nd", 0.6927, 0.5647, 0.698], ["O", 0.7, 0.5805, 0.8588], ["N", 0.4849, 0.971, 0.963], ["O", 0.3248, 0.1916, 0.9651], ["O", 0.3985, 0.1326, 0.8487], ["Nd", 0.5104, 0.3899, 0.8326], ["O", 0.9859, 0.2976, 0.9062], ["Nd", 0.1314, 0.7265, 0.81], ["O", 0.3536, 0.6976, 0.893], ["Nd", 0.3173, 0.2557, 0.6985], ["Nd", 0.4119, 0.5043, 0.6158], ["O", 0.9037, 0.975, 0.9089], ["O", 0.9486, 0.4762, 0.5917], ["O", 0.5439, 0.6781, 0.6482], ["O", 0.6806, 0.7974, 0.5923], ["O", 0.5957, 0.0789, 0.7658], ["Nd", 0.7392, 0.2813, 0.6172], ["Nd", 0.449, 0.6972, 0.8185], ["O", 0.0872, 0.5445, 0.8447], ["Nd", 0.1692, 0.0253, 0.8667], ["N", 0.6685, 0.5019, 0.5825], ["Nd", 0.1408, 0.8131, 0.6859], ["Nd", 0.0873, 0.1928, 0.9331], ["Nd", 0.0329, 0.2061, 0.6302], ["Nd", 0.6116, 0.9, 0.6269], ["O", 0.5955, 0.0946, 0.6489], ["N", 0.142, 0.8167, 0.5994], ["N", 0.3759, 0.2661, 0.7915], ["Nd", 0.4851, 0.4715, 0.7615], ["O", 0.5923, 0.6013, 0.8023], ["O", 0.0198, 0.5095, 0.9659], ["O", 0.5635, 0.3374, 0.6806], ["O", 0.3931, 0.5165, 0.8497], ["O", 0.9886, 0.9957, 0.9657], ["Nd", 0.5681, 0.6707, 0.8825], ["Nd", 0.1501, 0.1207, 0.7724], ["O", 0.3587, 0.6557, 0.9655], ["O", 0.9296, 0.3427, 0.6428], ["Nd", 0.1796, 0.4365, 0.8738], ["O", 0.6217, 0.7045, 0.9286], ["N", 0.0209, 0.8105, 0.8407], ["Nd", 0.9333, 0.7458, 0.7527], ["O", 0.0101, 0.0167, 0.5952], ["O", 0.3599, 0.1982, 0.5949], ["Nd", 0.1901, 0.5238, 0.7479], ["O", 0.3448, 0.6614, 0.5963], ["Nd", 0.4544, 0.1234, 0.9357], ["N", 0.1975, 0.9155, 0.7733], ["O", 0.0812, 0.1864, 0.862], ["Nd", 0.2161, 0.7253, 0.9302]]}, "definitions": "The barrier for holes is the channel's valence edge less the insulator's, and that for electrons is the insulator's conduction edge less the channel's. By our own rule, the glass's valence edge passes over one filled level for every 20 anions, which in oxides usually puts it 0.2 to 0.7 eV under the highest, and with nitrogen can put it further. Its conduction edge passes over up to as many empty levels that are spread over fewer than ten atoms.", "run_times": ["r²SCAN and HSE06 on the channel's crystal in our DFT code (8 atoms): 8 s on 16 vCPUs (Intel Xeon).", "melt, quench and vibrations of the glass with PET-MAD, 6 runs (92 atoms): 1,351 to 1,465 s each on 4 vCPUs (AMD EPYC).", "r²SCAN relaxation of the glass in our DFT code, 6 runs (92 atoms): 174 to 1,582 s each on 16 vCPUs (AMD EPYC, Intel Xeon).", "levels of the glass in our DFT code, once with HSE06 and twice with dielectric-dependent PBE0, 6 runs (92 atoms): 245 to 805 s each on 16 vCPUs (AMD EPYC, Intel Xeon).", "melt and quench of the insulator on the channel with PET-MAD, 10 runs (266 atoms): 757 to 1,638 s each on 16 vCPUs (AMD EPYC, Intel Xeon).", "r²SCAN relaxation of the stack in our DFT code, 10 runs (362 atoms): 244 to 1,199 s each on 16 vCPUs (AMD EPYC, Intel Xeon)."]}